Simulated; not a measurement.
{"formula": "Al2TiO5", "space_group": "Cmcm", "property": "point defect", "of": {"defect": "Nb on Ti's site"}, "method": {"name": "HSE06 supercell at one k-point, with the atoms held where r²SCAN left them after a search in PBEsol, and corrected for its size", "program": "VASP 6.6.1, with our DFT code for the band gap and the permittivities, and pydefect 0.10.1 for the correction", "known_error": "Twenty donors' levels were 0.13 eV from measured ones on average, but the eight deeper than 0.1 eV were 0.3 off and the worst 1.2."}, "notes": ["Charges from +1 to −1 were calculated, in a supercell of 96 atoms whose images lie 10.0 Å apart. There, at one mean-value k-point, away from Γ, VASP relaxed eight defect structures with PBEsol, and then, with r²SCAN, the best at each charge that the defect held. A relaxation stops, often at its first step in the second functional, once it is predicted to gain under 4 meV more in the first or 8 meV in the second, and that gain is counted. One that runs out of steps may have up to 50 meV left. The size correction (after Kumagai and Oba) uses a static permittivity of 9 to 24 by axis.", "Where Nb has a partly filled d or f shell, its levels are less sure, since its structures and spins are r²SCAN's, and a hybrid too can misplace such a shell.", "Only the nearest neighbours are listed, so longer bonds may be left out.", "In such a compound of Ti, HSE06's gap may be too wide as well as too narrow, and the levels' depths err with it.", "The remaining notes are on the crystal's structure and ground state.", "In a wide-gap oxide of Ti, V, Nb, Ta, Mo or W, the gap in r²SCAN is typically 0 to 15% below the measured edge of absorption, by our tests."], "structure": {"cell": {"a": 3.592, "b": 9.347, "c": 9.671}, "sites": [["Al", "8f", 0, 0.1405, 0.0557], ["Ti", "4c", 0, 0.8159, 0.25], ["O", "4c", 0, 0.2359, 0.25], ["O", "8f", 0, 0.0445, 0.617], ["O", "8f", 0, 0.3125, 0.5665]], "relaxed_in": "r²SCAN", "starting_structure": "a calculated one from the Materials Project"}, "values": {"host_band_gap_eV": 4.75, "stable_charges": [1, 0], "further_charges_may_be_stable": true, "transition_levels": [{"charges": "+1/0", "above_valence_band_eV": 3.88, "below_conduction_band_eV": 0.87}]}, "ground_state": {"method": "r²SCAN", "program": "our DFT code", "energy_above_hull_meV_per_atom": 23, "magnetic_order": "none"}, "notes_on_the_results": {"notes": ["VASP then ran HSE06 on three of the defect's structures and on the perfect cell, with the atoms held. Those are the states that were stable in r²SCAN or might become so, and the hybrid hasn't tested any other charge. The valence-band top is the perfect cell's highest level, moved by r²SCAN's step from its k-point to the true top, and the gap of 4.8 eV is HSE06's by our DFT code.", "As the Fermi level rises through the gap, the defect's charge goes from +1 to 0. (+1/0) lies 3.88 eV above the valence-band top and 0.87 eV below the conduction-band bottom. No negative state was found to be stable in the gap (but no starting structure put a second electron into the first one's distortion).", "Counting from the valence-band top, the study from r²SCAN's energies, in the same gap, has (+1/0) at 3.65 eV. That study's energy at a charge of 0 isn't plain r²SCAN's, whose self-interaction tends to spread a carrier. The trapped electron's energy is taken from its orbital, as calculated in the same structure without that carrier. Not all of that study's levels are settled.", "At a charge of +1, it has 6 O at 1.89 to 2.14 Å, where Ti had 6 O at 1.83 to 2.14 Å. At a charge of 0, with one unpaired electron and 89% of the atoms' spin on one Nb, it has 6 O at 1.95 to 2.16 Å, where Ti had 6 O at 1.83 to 2.14 Å.", "With self-interaction taken out, the study in r²SCAN traps an electron 1.10 eV from the conduction-band bottom, at a charge of 0. Methods can differ by half an eV or more on such a carrier, even on one structure."]}, "run_times": {"this_property": ["Our DFT code, r²SCAN single point (16 atoms, 80 k-points): 15 s on 4 vCPUs (Intel Xeon Platinum 8259CL).", "Our DFT code, HSE06 single point with band energies (16 atoms, 48 k-points, bands at 3 k-points): 32 s on 16 vCPUs (AMD EPYC).", "Our DFT code, r²SCAN single point with band energies (16 atoms, 108 k-points, bands at 4 k-points): 4 s on 4 vCPUs (AMD EPYC).", "Our DFT code, r²SCAN DFPT Γ-point phonons, permittivity and Born charges with their ground state (16 atoms, 80 k-points, further k-points of its own for the field's response): 14 s on 16 vCPUs (AMD EPYC).", "pydefect, finite-size charge corrections, 16 runs: 2 to 5 s each on 4 vCPUs, summing to 44 s.", "Its runs, timed or not, include those on the perfect crystal, and the semilocal search for the defect's structures."]}}